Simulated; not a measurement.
{"formula": "LiSb3O4I2", "space_group": "Amm2", "property": "Bader charges", "method": {"name": "r²SCAN, with Bader's analysis of the density", "program": "our DFT code", "known_error": "In our tests on over 100 crystals, our DFT code's and VASP's mean charges of an element differed by 0.01 e in the median, and by about 0.3 e at most, in perchlorates, where our DFT code's match a calculation with all the electrons."}, "notes": ["A Bader charge is not an oxidation state: in a salt it's usually smaller, and in an alloy it also counts how the atoms share the space.", "Our own script averages the atoms' charges, and gives any maximum of the density on a bond between two like atoms of a non-metal or metalloid to those atoms.", "The values leave out spin–orbit coupling.", "The remaining notes are on the crystal's structure and ground state.", "The gap in r²SCAN is typically 20 to 30% too narrow, by our tests.", "With spin–orbit coupling a gap in r²SCAN is usually too narrow, so it needn't be nearer the real one than the gap without."], "values": {"mean_charges_e": {"Li": 0.92, "Sb": 1.85, "O": -1.32, "I": -0.59}, "mean_basin_volumes_Å3": {"Li": 4.0, "Sb": 18.1, "O": 14.0, "I": 40.3}}, "structure": {"cell": {"a": 5.427, "b": 5.447, "c": 13.203}, "sites": [["Li", "2a", 0, 0, 0], ["Sb", "2a", 0, 0, 0.3638], ["Sb", "2b", 0.5, 0, 0.5259], ["Sb", "2b", 0.5, 0, 0.8654], ["O", "8f", 0.2572, 0.2416, 0.4445], ["I", "2a", 0, 0, 0.7069], ["I", "2b", 0.5, 0, 0.1923]], "relaxed_in": "r²SCAN", "starting_structure": "a calculated one, made by putting other elements into a structure from the Materials Project or the Crystallography Open Database and relaxing it with the learned potential PET-OMat"}, "ground_state": {"method": "r²SCAN", "program": "our DFT code", "energy_above_hull_meV_per_atom": 62, "magnetic_order": "none"}, "run_times": {"this_property": ["Our DFT code, r²SCAN single point with Bader charges (10 atoms, 200 k-points): 46 s on 4 vCPUs (Intel Xeon)."]}}